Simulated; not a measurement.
{"formula": "BeC4O4·4H2O", "space_group": "Cmcm", "property": "relaxed structure and formation energy", "method": {"name": "r²SCAN+rVV10", "program": "dft", "known_error": "On molecular and organic crystals with hydrogen in our tests, none with a Hubbard U, it put 14 formation energies 0.1 eV per atom below their measured enthalpies, and made volumes 5% too small, on average. Its competing phases and elements may have used any of our builds. Put on one zero, their energies agreed within 0.13 meV per atom in nine of ten, but about one magnetic run in fifty ended in another state."}, "notes": ["A learned potential took the relaxation's first steps, and DFT finished it. No distortion of lower symmetry was looked for, except any that an order of spins or orbitals brings, so the crystal may be unstable against one.", "The hull is built from a list of measured and predicted phases of these elements, in the same method. Most of those were relaxed by a learned potential and then loosely by DFT, which in a few left the potential's cell as it was.", "The formation energy leaves out zero-point energy, which matters with so much hydrogen.", "The cohesive energy is relative to free atoms, and not to free molecules.", "A label such as H1 counts that element's sites, in the structure's order.", "The formation energy is relative to hcp Be, H₂ molecules, graphite and O₂ molecules.", "Our list of phases has no other structure of this formula, so none was compared.", "In a crystal of molecules, the gap in r²SCAN+rVV10 was typically 35 to 45% narrower than by G₀W₀ in our tests."], "structure": {"cell": {"a": 10.047, "b": 6.48, "c": 12.57}, "sites": [["Be", "4c", 0, 0.1697, 0.25], ["H", "16h", 0.0829, -0.0158, 0.1083], ["H", "16h", 0.1817, 0.35, 0.1849], ["C", "8e", 0.2951, 0, 0], ["C", "8e", 0.4399, 0, 0], ["O", "8f", 0, 0.0405, 0.1399], ["O", "8g", 0.138, 0.2953, 0.25], ["O", "16h", 0.2374, 0.0724, 0.5806]], "relaxed_in": "r²SCAN+rVV10", "before_relaxation": {"source": "a calculated one from the Materials Cloud three-dimensional crystals database, as copied in the data set Massive Atomic Diversity", "space_group": "Cmcm", "cell": {"a": 9.93, "b": 7.087, "c": 12.354}, "sites": [["Be", "4c", 0, 0.1821, 0.25], ["H", "16h", 0.0848, 0.0003, 0.1101], ["H", "16h", 0.1837, 0.3521, 0.1829], ["C", "8e", 0.293, 0, 0], ["C", "8e", 0.4389, 0, 0], ["O", "8f", 0, 0.0623, 0.138], ["O", "8g", 0.1399, 0.298, 0.25], ["O", "16h", 0.2339, 0.0689, 0.5818]]}}, "values": {"formation_energy_eV_per_atom": -1.056, "energy_above_hull_meV_per_atom": 150, "cohesive_energy_eV_per_atom": 4.69, "band_gap_eV": 3.44, "gap_is_direct": false, "least_direct_gap_eV": 3.5, "density_g_per_cm3": 1.57, "volume_Å3_per_atom": 9.74, "magnetic_order": "none", "dimensions_of_bonding": 0, "is_polar": false, "nearest_neighbours_Å": {"H–O": 0.99, "C–C": 1.21, "C–O": 1.26, "Be–O": 1.61}, "neighbours": {"Be": "4 O (2 at 1.61 and 2 at 1.62 Å) [BeO₄ tetrahedron, angles 105 to 119°]", "H1 and H2": "1 O at 0.99 Å, facing 1 O at 1.62 to 1.63 Å (O–H···O 165 to 176°)", "C1": "2 O at 1.26 Å (125° apart) and 1 C at 1.45 Å", "C2": "2 C at 1.21 and 1.45 Å (180° apart)", "O1 and O2": "2 H at 0.99 Å (111 to 114° apart) and 1 Be at 1.61 to 1.62 Å", "O3": "1 C at 1.26 Å"}, "lowest_mixture_of_other_formulas": [{"formula": "H2O", "space_group": "R-3", "share_of_atoms": 0.571, "formation_energy_eV_per_atom": -1.067, "structure_is_from": "the Materials Project"}, {"formula": "BeCO3", "space_group": "P4_122", "share_of_atoms": 0.238, "formation_energy_eV_per_atom": -2.09, "structure_is_from": "our own calculations"}, {"formula": "C", "share_of_atoms": 0.119}, {"formula": "CO2", "space_group": "Pa-3", "share_of_atoms": 0.071, "formation_energy_eV_per_atom": -1.384, "structure_is_from": "the Materials Project"}], "energy_above_that_mixture_meV_per_atom": 150}, "notes_on_the_results": {"notes": ["The strongest bonds, judged by their lengths, form separate BeO₄H₈ and C₄O₄ groups, and the shortest contact between those is H–O at 1.62 Å. Between atoms other than H it is O–O at 2.60 Å.", "No moments survive from a start with parallel spins.", "The band gap is indirect, from the zone-boundary point k = (0.5, 0.5, 0) to the zone-boundary point k = (1, 0, 0). The least direct gap lies at the zone-boundary point k = (1, 0, 0). Here k is in the reciprocal axes of the conventional cell."]}, "run_times": {"relaxation_and_ground_state": ["The learned potential PET-MAD, first guess at the structure, which DFT may not use (42 atoms): 12 s on 4 vCPUs (Intel Xeon).", "r²SCAN+rVV10 single point (42 atoms, 24 k-points, spin-polarised): 9 s on 16 vCPUs (AMD EPYC).", "r²SCAN+rVV10 relaxation, 3 runs (42 atoms): from 8 s (24 k-points, 2 steps) to 13 s (96 k-points, 2 steps) on 16 vCPUs (AMD EPYC), summing to 34 s.", "r²SCAN+rVV10 single point with band energies, 2 runs (42 atoms, 24 k-points): 7 s (bands at 9 k-points) and 10 s (bands at 51 k-points) on 16 vCPUs (AMD EPYC).", "Together these used 17 vCPU-minutes."]}}